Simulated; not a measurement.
{"formula": "MgTa2Ru5B2", "space_group": "P4/mbm", "property": "relaxed structure and formation energy", "method": {"name": "r²SCAN", "program": "dft", "known_error": "On alloys and other crystals with few anions or none in our tests, it missed measured formation enthalpies by 0.05 eV per atom and volumes by 1.5% on average. Its competing phases and elements may have used any of our builds. Put on one zero, their energies agreed within 0.13 meV per atom in nine of ten, but about one magnetic run in fifty ended in another state."}, "notes": ["A learned potential took the relaxation's first steps, and DFT finished it. No distortion of lower symmetry was looked for, except any that an order of spins or orbitals brings, so the crystal may be unstable against one.", "The values with spin–orbit coupling rest on a further run, with no atom moved. All the others leave it out.", "The hull is built from a list of measured and predicted phases of these elements, in the same method. Most of those were relaxed by a learned potential and then loosely by DFT, which in a few left the potential's cell as it was.", "In our tests the cohesive energies of 22 transition metals missed by 0.4 eV per atom on average, and a compound carries its elements' errors in proportion.", "The states at the Fermi level are averaged over about 0.1 eV.", "A label such as Ru1 counts that element's sites, in the structure's order.", "Our list of phases has no other structure of this formula, so none was compared."], "values": {"formation_energy_eV_per_atom": -0.453, "energy_above_hull_meV_per_atom": 23, "cohesive_energy_eV_per_atom": 6.6, "band_gap_eV": 0.0, "states_at_fermi_level_per_eV_per_atom": 0.51, "unenhanced_sommerfeld_coefficient_mJ_per_K2_per_mol_of_atoms": 1.21, "density_g_per_cm3": 11.72, "volume_Å3_per_atom": 12.94, "magnetic_order": "none", "formation_energy_with_spin_orbit_eV_per_atom": -0.455, "band_gap_with_spin_orbit_eV": 0.0, "states_at_fermi_level_with_spin_orbit_per_eV_per_atom": 0.51, "dimensions_of_bonding": 3, "is_polar": false, "nearest_neighbours_Å": {"Ru–B": 2.16, "Ta–B": 2.58, "Mg–Ru": 2.6}, "neighbours": {"Mg": "8 Ru at 2.60 Å and 2 Mg at 3.03 Å", "Ta": "3 B (1 at 2.58 and 2 at 2.84 Å), 10 Ru (2 at 2.77, 4 at 2.79 and 4 at 2.92 Å) and 2 Ta at 3.03 Å", "Ru1": "4 B at 2.23 Å, 6 Ru (4 at 2.69 and 2 at 3.03 Å) and 4 Ta at 2.77 Å", "Ru2": "2 B at 2.16 Å (89° apart), 2 Mg at 2.60 Å, 6 Ru at 2.69 to 3.03 Å and 4 Ta (2 at 2.79 and 2 at 2.92 Å)", "B": "6 Ru (4 at 2.16 and 2 at 2.23 Å) and 3 Ta (1 at 2.58 and 2 at 2.84 Å)"}, "shortest_distances_of_other_pairs_Å": {"Mg–Ta": 3.4}, "lowest_mixture_of_other_formulas": [{"formula": "Ta3Ru5B2", "space_group": "P4/mbm", "share_of_atoms": 0.5, "formation_energy_eV_per_atom": -0.583, "structure_is_from": "the Materials Project"}, {"formula": "Mg2Ru5B4", "space_group": "Pbam", "share_of_atoms": 0.275, "formation_energy_eV_per_atom": -0.385, "structure_is_from": "the Materials Project"}, {"formula": "MgTaRu2", "space_group": "P4/mmm", "share_of_atoms": 0.2, "formation_energy_eV_per_atom": -0.396, "structure_is_from": "OQMD"}, {"formula": "Ru", "share_of_atoms": 0.025}], "energy_above_that_mixture_meV_per_atom": 23}, "structure": {"cell": {"a": 9.237, "c": 3.033}, "sites": [["Mg", "2a", 0, 0, 0], ["Ta", "4g", 0.1775, 0.6775, 0], ["Ru", "2c", 0, 0.5, 0.5], ["Ru", "8j", 0.0717, 0.2178, 0.5], ["B", "4g", 0.3747, 0.8747, 0]], "relaxed_in": "r²SCAN", "before_relaxation": {"source": "a calculated one from the Alexandria database", "space_group": "P4/mbm", "cell": {"a": 9.324, "c": 3.041}, "sites": [["Mg", "2a", 0, 0, 0], ["Ta", "4g", 0.1772, 0.6772, 0], ["Ru", "2c", 0, 0.5, 0.5], ["Ru", "8j", 0.0708, 0.2181, 0.5], ["B", "4g", 0.3744, 0.8744, 0]]}}, "notes_on_the_results": {"notes": ["The formation energy is relative to hcp Mg, bcc Ta, hcp Ru and α-rhombohedral B.", "No lower state came from starting with parallel or opposed spins."]}, "run_times": {"relaxation_and_ground_state": ["The learned potential PET-MAD, first guess at the structure, which DFT may not use (20 atoms): 9 s on 4 vCPUs (AMD EPYC).", "r²SCAN single point, 6 runs (20 atoms): from 23 s (126 k-points, light settings) to 49 s (126 k-points, spin-polarised, light settings) on 4 vCPUs (Intel Xeon), summing to 3.8 min.", "r²SCAN single point, 6 runs: from 7 s (20 atoms, 126 k-points, spin-polarised, light settings) to 32 s (40 atoms, 72 k-points, spin-polarised, light settings) on 16 vCPUs, summing to 82 s.", "r²SCAN relaxation, 2 runs (20 atoms): 16 s (144 k-points, 5 steps) and 26 s (352 k-points, 4 steps) on 16 vCPUs (Intel Xeon).", "r²SCAN single point with band energies (20 atoms, 162 k-points, bands at 114 k-points): 17 s on 16 vCPUs (Intel Xeon).", "r²SCAN single point with density of states (20 atoms, 108 k-points, 864-point k-mesh for the density of states): 12 s on 16 vCPUs (AMD EPYC).", "r²SCAN+SOC single point with density of states (20 atoms, 108 k-points, 864-point k-mesh for the density of states): 51 s on 16 vCPUs (Intel Xeon).", "Together these used 70 vCPU-minutes."]}}